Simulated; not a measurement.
{"title": "On CoCl₂(10-14), one Co atom takes 2 NH₃", "sort": "ligand addition", "process": "A model of a step in thermal atomic layer etching. Materials and reagents are varied systematically, so this pair needn't be a known or workable etch.", "surface": "CoCl₂(10-14). The reacting atom is one of the top Co atoms, chosen for its low coordination. It starts with 5 Cl as neighbours, of which no Cl is terminal.", "notation": "Each energy is that of its equation's right side less the left, so it's negative where energy is released. What isn't in square brackets is a gas.", "series": [{"series": "On chlorides, heavier halides and chlorinated surfaces, a metal atom takes 2 NH₃", "what_changes": "the surface", "here": "CoCl₂(10-14)"}, {"series": "On the (10-14) face of a dichloride of the CdCl₂ type, a metal atom takes 2 NH₃", "what_changes": "the compound", "here": "CoCl₂"}, {"series": "On CoCl₂(10-14), one Co atom takes 2 of a neutral base", "what_changes": "the ligand", "here": "NH₃"}, {"series": "On CoCl₂(10-14), one Co atom takes one NH₃ after another", "what_changes": "their number", "here": 2}], "method": {"slab": "The slab was cut from the crystal, at r²SCAN+rVV10's lattice, as a stoichiometric and nonpolar one whose ending the learned potential PET-MAD chose. Both its sides were relaxed in r²SCAN+rVV10 before its lowest atoms were held. Its ions start in high spin, all parallel. The searches for lower electronic states keep that order, and no Hubbard U is used. For this record DFT relaxed all but the 18 held atoms of the slab's 72 (Co₂₄Cl₄₈), in a periodic cell of 12.70 by 12.70 Å at 67° (1.49 nm²) that is 27.5 Å high.", "dft": "Plane-wave PAW DFT in our DFT code, with a cutoff of 570 eV (around which the plane waves fade out), the Γ point alone, Gaussian smearing of 0.02 eV and a dipole correction. Each gas is one molecule in a box, at the same cutoff. Structures were converged on r²SCAN+rVV10's own forces, to 0.03 eV/Å unless a doubt says otherwise, by our optimiser, in which a learned potential only chooses the next point. Each energy is then a single point with a search for lower electronic states, magnetic ones included. The values in HSE06-D3(BJ), rev-vdW-DF2, RPBE and ωB97M-V are such single points on r²SCAN+rVV10's structures, and not those methods' own minima or saddles. RPBE has no dispersion term, so can put a state that dispersion binds, as it does a large adsorbed molecule, far too high.", "search": "Each changed surface was searched with the potential PET-MAD-S 1.6, learned from r²SCAN without spin, with D3(BJ) added, in 144 to 480 relaxations from random starts, short hot dynamics, ligands placed anew and hops of anions. That potential was shown Mg in place of Co, and Zn for the reacting atom. The lowest forms were then annealed and ranked again by a second learned potential, for further starts. Only forms in which every ligand is whole and bonded to the reacting atom, and no other metal atom has moved by over 1.6 Å, were counted. Those counts include a deeper search, from new starts and with more moves of anions, for the surface with 2 NH₃ on its Co atom and the surface without its Co atom and 2 Cl. The vacancy was also searched without the limit on moves, which gained 0.1 eV at most. Molecules' shapes and spins were searched with the learned potential OrbMol-v2. DFT relaxed the lowest one or few of each, and its own lowest is given. A lower form may exist.", "crystal": "The bulk crystal is CoCl₂ in the space group R-3m, relaxed in r²SCAN+rVV10, with a 7×7×7 mesh of k-points. It starts as a ferromagnet, and its largest moment in μB ends at 2.7 in HSE06-D3(BJ), 2.5 in RPBE, 2.5 in rev-vdW-DF2, 2.6 in r²SCAN+rVV10 and 2.7 in ωB97M-V."}, "known_errors": ["This sort of step hasn't been checked against measurements on surfaces.", "A search with twice the effort and another seed led DFT to a form of one of the changed surfaces over 0.1 eV lower in 11 of 46 repeated cases (by up to 1.33 eV). Those repeats were made without any deeper search. On halides, slabs with 1.5 to 2.1 times the atoms changed 12 cases' energies by 0.076 eV on average (2.1% of their mean size), and by at most 0.22. VASP, on the same structures and where it found the same total moments, changed 26 cases' energies by 0.035 eV on average (1.3% of their mean size), and by at most 0.18. A finer k-mesh changed 24 cases' energies by 0.007 eV on average (0.2% of their mean size), and by at most 0.08.", "With two or more ligands on the atom, one search alone can miss a far lower form. ", "Molecules and crystals passed our check of the changes between like cases, against measured or tabulated enthalpies, which include the vibrations that these energies lack. r²SCAN+rVV10's mean errors, with their shares of the enthalpies' mean size, were 0.17 eV (5%) for 19 sublimations of halides, 0.10 eV (9%) for 13 gaseous dimers and adducts, 0.31 eV (33%) for 9 gas reactions that each exchange two to four F for Cl (half of it from InF₃ alone) and 0.33 eV (35%) for 4 reactions that form gaseous acetylacetonates. In the first two groups its values mostly lie above the enthalpies. On r²SCAN+rVV10's structures the four shares were 4, 8, 50 and 52% in HSE06-D3(BJ); 11, 10, 39 and 46% in rev-vdW-DF2; 43, 42, 41 and 53% in RPBE; 4, 5, 35 and 24% in ωB97M-V.", "Energies are electronic ones, extrapolated to no smearing, with no zero-point, thermal or entropy terms and no spin–orbit coupling. They hold for this slab and coverage, and the slab's size wasn't varied for this case.", "These are differences between minima. No barrier was calculated, nor any decomposition of the ligands, and each gas is the one written molecule, though some would condense or form larger ones."], "values": [{"quantity": "energy to take up the last ligand", "definition": "[the surface with 1 NH₃ on its Co atom] + NH₃ → [the surface with 2 NH₃ on its Co atom]", "eV": {"r²SCAN+rVV10": -0.79, "HSE06-D3(BJ)": -0.73, "rev-vdW-DF2": -0.74, "RPBE": -0.34, "ωB97M-V": -0.74}, "agreement": "The 4 methods with dispersion agree on the sign, and span 0.06 eV, or 8% of r²SCAN+rVV10's value. RPBE, without dispersion, has the same sign as r²SCAN+rVV10."}, {"quantity": "energy for the atom to leave with its ligands", "definition": "[the surface with 2 NH₃ on its Co atom] → [the surface without its Co atom and 2 Cl] + CoCl₂(NH₃)₂", "eV": {"r²SCAN+rVV10": 2.44, "HSE06-D3(BJ)": 2.52, "rev-vdW-DF2": 1.85, "RPBE": 0.22, "ωB97M-V": 2.7}, "agreement": "The 4 methods with dispersion agree on the sign, and span 0.85 eV, or 35% of r²SCAN+rVV10's value. RPBE, without dispersion, has the same sign as r²SCAN+rVV10."}, {"quantity": "energy for the atom to leave as its plain halide", "definition": "[the starting surface] → [the surface without its Co atom and 2 Cl] + CoCl₂", "eV": {"r²SCAN+rVV10": 2.85, "HSE06-D3(BJ)": 3.03, "rev-vdW-DF2": 2.12, "RPBE": 0.88, "ωB97M-V": 3.11}, "agreement": "The 4 methods with dispersion agree on the sign, and span 0.99 eV, or 35% of r²SCAN+rVV10's value. RPBE, without dispersion, has the same sign as r²SCAN+rVV10."}, {"quantity": "energy of the whole removal from this site", "definition": "[the starting surface] + 2 NH₃ → [the surface without its Co atom and 2 Cl] + CoCl₂(NH₃)₂", "eV": {"r²SCAN+rVV10": 0.5, "HSE06-D3(BJ)": 0.72, "rev-vdW-DF2": 0.08, "RPBE": -0.73, "ωB97M-V": 0.83}, "agreement": "The 4 methods with dispersion agree on the sign, and span 0.75 eV, or 150% of r²SCAN+rVV10's value. RPBE, without dispersion, has the opposite sign to r²SCAN+rVV10."}, {"quantity": "energy of the whole removal from the bulk crystal", "definition": "[one Co atom's share of the bulk crystal] + 2 NH₃ → CoCl₂(NH₃)₂", "eV": {"r²SCAN+rVV10": -0.05, "HSE06-D3(BJ)": 0.04, "rev-vdW-DF2": -0.15, "RPBE": -0.84, "ωB97M-V": 0.1}, "agreement": "The 4 methods with dispersion disagree on the sign, and span 0.25 eV. RPBE, without dispersion, has the same sign as r²SCAN+rVV10."}], "notes": ["With 2 NH₃, a form with a ligand on a neighbouring atom may lie lower.", "With 2 NH₃, 1 of the surface's own Cl has gone to a new site, and that state's energy includes this, on which the methods can differ much.", "For CoCl₂(NH₃)₂, a form whose total moment is 2 μB smaller lies only 0.13 eV higher in r²SCAN+rVV10. The other methods didn't calculate it.", "HSE06-D3(BJ)'s values are less sure, since the program warned of the starting surface, the surface with 1 NH₃ on its Co atom, the surface with 2 NH₃ on its Co atom and the surface without its Co atom and 2 Cl (dispersion reference change).", "D3's coefficients for Co switch near these structures, by a step of about 0.05 eV for each such atom, so HSE06-D3(BJ)'s values, and any that build on them, are less sure."], "states": {"about": "All of these are r²SCAN+rVV10's, unless a key names another method. An atom's number is its place in the cell, and a bonded neighbour is any atom within about 1.3 times the sum of the covalent radii. Atoms' moments are Hirshfeld's. A slab's gap and edges are those of the whole thin slab at its k-points, surface states and underside included, so they aren't the material's own. Where a molecule has no bound empty level, its LUMO is a state of its box. The dipole is the whole cell's, and is positive where its positive end is on top. Numbers differ from state to state. Positions are those of the reacting atom, its ligands and their bonded neighbours, or of the atoms around a vacancy, with the vacuum along +z.", "each": [{"state": "the starting surface", "formula": "Co₂₄Cl₄₈", "bonded_neighbours_Å": {"Co15": "Cl63 2.32, Cl62 2.32, Cl44 2.35, Cl60 2.49, Cl45 2.49"}, "bonds_that_tie_it_to_the_surface_Å": {"Co15": [2.32, 2.32, 2.35, 2.49, 2.49]}, "bader_charges_e": {"Co15": 1.21}, "moments_muB": {"cell": 72.0, "Co15": 2.64, "sizes on the other Co": "2.62 to 2.64"}, "gap_eV": {"r²SCAN+rVV10": 1.56, "HSE06-D3(BJ)": 3.9}, "band_edges_from_the_vacuum_eV": {"r²SCAN+rVV10": {"highest_filled": -6.66, "lowest_empty": -5.1}, "HSE06-D3(BJ)": {"highest_filled": -7.62, "lowest_empty": -3.72}}, "dipole_e_Å": 0.01, "positions_Å": "Co15 14.56 9.95 13.64; Cl44 14.70 9.74 11.30; Cl45 14.06 7.51 13.74; Cl60 17.00 9.46 13.74; Cl62 15.25 12.11 14.14; Cl63 12.31 10.15 14.15"}, {"state": "the surface with 1 NH₃ on its Co atom", "formula": "Co₂₄NH₃Cl₄₈", "other_starts_relaxed_by_dft_lie_higher_by_eV": [0.0, 0.0], "bonded_neighbours_Å": {"Co15": "N73 2.10, Cl63 2.39, Cl62 2.40, Cl44 2.43, Cl45 2.54, Cl60 2.55"}, "bonds_that_tie_it_to_the_surface_Å": {"Co15": [2.39, 2.4, 2.43, 2.54, 2.55]}, "ligands'_bonds_to_metal_atoms_Å": ["NH₃: N73–Co15 2.10"], "rise_from_its_starting_place_Å": 0.25, "bader_charges_e": {"Co15": 1.24, "N73": -1.1, "sum over the ligands": 0.12}, "moments_muB": {"cell": 72.0, "Co15": 2.63, "sizes on the other Co": "2.62 to 2.64"}, "gap_eV": {"r²SCAN+rVV10": 1.46, "HSE06-D3(BJ)": 3.89}, "dipole_e_Å": 0.6}, {"state": "the surface with 2 NH₃ on its Co atom", "formula": "Co₂₄N₂H₆Cl₄₈", "other_starts_relaxed_by_dft_lie_higher_by_eV": [0.0, 0.0, 0.02], "bonded_neighbours_Å": {"Co15": "N73 2.08, N77 2.09, Cl62 2.38, Cl44 2.48, Cl60 2.57, Cl45 2.59"}, "bonds_that_tie_it_to_the_surface_Å": {"Co15": [2.38, 2.48, 2.57, 2.59]}, "ligands'_bonds_to_metal_atoms_Å": ["NH₃: N73–Co15 2.08", "NH₃: N77–Co15 2.09"], "rise_from_its_starting_place_Å": 0.29, "bader_charges_e": {"Co15": 1.25, "N73": -1.13, "N77": -1.13, "sum over the ligands": 0.22}, "moments_muB": {"cell": 72.0, "Co15": 2.64, "sizes on the other Co": "2.60 to 2.64"}, "gap_eV": {"r²SCAN+rVV10": 1.29, "HSE06-D3(BJ)": 3.8}, "band_edges_from_the_vacuum_eV": {"r²SCAN+rVV10": {"highest_filled": -6.19, "lowest_empty": -4.9}, "HSE06-D3(BJ)": {"highest_filled": -7.39, "lowest_empty": -3.59}}, "dipole_e_Å": 0.22, "positions_Å": "Co15 14.63 10.02 13.92; Cl44 14.72 9.76 11.46; Cl45 13.99 7.51 13.78; Cl60 17.14 9.53 13.77; Cl62 15.36 12.28 14.09; N73 14.83 9.58 15.95; H74 13.99 9.11 16.30; H75 15.00 10.41 16.51; H76 15.62 8.96 16.09; N77 12.60 10.55 13.86; H78 12.50 11.56 13.84; H79 12.08 10.21 14.68; H80 12.13 10.20 13.04"}, {"state": "NH₃", "formula": "NH₃", "bader_charges_e": {"N1": -1.05}}, {"state": "the surface without its Co atom and 2 Cl", "formula": "Co₂₃Cl₄₆", "other_starts_relaxed_by_dft_lie_higher_by_eV": [0.93], "bonded_neighbours_Å": {"Cl43": "Co7 2.34, Co23 2.34", "Cl59": "Co10 2.22, Co23 2.44", "Cl60": "Co16 2.22, Co7 2.44", "Co23": "Cl43 2.34, Cl53 2.43, Cl59 2.44, Cl56 2.50, Cl50 2.50, Cl48 2.52", "Co7": "Cl43 2.34, Cl53 2.43, Cl60 2.44, Cl45 2.50, Cl32 2.51, Cl30 2.52", "Co10": "Cl59 2.22, Cl58 2.27, Cl57 2.29, Cl56 2.29", "Co16": "Cl60 2.22, Cl61 2.27, Cl47 2.29, Cl45 2.29"}, "moments_muB": {"cell": 69.0, "sizes on the other Co": "2.60 to 2.64"}, "gap_eV": {"r²SCAN+rVV10": 1.39, "HSE06-D3(BJ)": 3.7}, "dipole_e_Å": 0.09, "positions_Å": "Co7 14.15 7.48 11.44; Co10 18.08 11.65 13.58; Co16 11.62 7.37 13.58; Co23 16.99 9.37 11.44; Cl43 14.69 9.75 11.33; Cl59 17.01 9.72 13.85; Cl60 13.81 7.60 13.85"}, {"state": "CoCl₂(NH₃)₂", "formula": "CoN₂H₆Cl₂", "other_starts_relaxed_by_dft_lie_higher_by_eV": [0.13], "bonded_neighbours_Å": {"Co1": "N8 2.07, N4 2.07, Cl3 2.19, Cl2 2.19"}, "bader_charges_e": {"Co1": 1.17, "Cl2": -0.7, "Cl3": -0.7, "N4": -1.1, "N8": -1.1}, "moments_muB": {"molecule": 3.0, "Co1": 2.58, "Cl2": 0.14, "Cl3": 0.14}, "homo_lumo_gap_eV": {"r²SCAN+rVV10": 1.98, "HSE06-D3(BJ)": 4.49}, "positions_Å": "Co1 8.44 8.55 7.33; Cl2 10.03 9.81 6.49; Cl3 6.77 7.45 6.44; N4 7.45 9.91 8.54; H5 7.79 10.83 8.28; H6 7.53 9.83 9.55; H7 6.46 9.86 8.30; N8 9.56 7.02 8.17; H9 9.49 6.84 9.17; H10 10.53 7.19 7.95; H11 9.27 6.17 7.70"}, {"state": "CoCl₂", "formula": "CoCl₂", "bonded_neighbours_Å": {"Co1": "Cl2 2.06, Cl3 2.06"}, "bader_charges_e": {"Co1": 1.06, "Cl3": -0.53}, "moments_muB": {"molecule": 3.0, "Co1": 2.58, "Cl2": 0.21, "Cl3": 0.21}}]}, "run_times": ["r²SCAN+rVV10 relaxation in our DFT code, with the learned potential PET-MAD choosing the steps, 12 runs (69 to 80 atoms): 333 to 2,084 s each on 16 vCPUs (AMD EPYC, Intel Xeon).", "r²SCAN+rVV10 single point in our DFT code, with a search for lower electronic states, 12 runs (69 to 80 atoms): 234 to 682 s each on 16 vCPUs (AMD EPYC, Intel Xeon).", "search for low forms with the learned potential PET-MAD and D3(BJ), 7 runs (69 to 80 atoms): 398 to 1,533 s each on 16 vCPUs (AMD EPYC).", "search for low forms with the learned potential PET-MAD and D3(BJ) (72 atoms): 906 s on 32 vCPUs (Intel Xeon).", "rev-vdW-DF2 single point in our DFT code, with a search for lower electronic states, 5 runs (69 to 80 atoms): 100 to 487 s each on 16 vCPUs (AMD EPYC, Intel Xeon).", "RPBE single point in our DFT code, with a search for lower electronic states, 5 runs (69 to 80 atoms): 73 to 217 s each on 16 vCPUs (AMD EPYC, Intel Xeon).", "HSE06-D3(BJ) single point in our DFT code, with a search for lower electronic states, 2 runs (69 to 72 atoms): 38 to 58 s each on one H100.", "ωB97M-V single point in our DFT code, with a search for lower electronic states, 5 runs (69 to 80 atoms): 107 to 140 s each on one H200.", "anneals by molecular dynamics, and relaxations with a learned potential, and not DFT, 4 runs (69 to 80 atoms): 65 to 139 s each on one shared H100.", "HSE06-D3(BJ) single point in our DFT code, with a search for lower electronic states, 3 runs (69 to 80 atoms): 40 to 54 s each on one H200.", "search for a molecule's low forms with the learned potential OrbMol-v2, 3 runs (3 to 11 atoms): 11 to 48 s each on 8 vCPUs (AMD EPYC).", "r²SCAN+rVV10 relaxation of a molecule in our DFT code, with the learned potential OrbMol-v2 choosing the steps, 4 runs (3 to 11 atoms): 15 to 209 s each on 16 vCPUs (AMD EPYC).", "r²SCAN+rVV10 single point of a molecule in our DFT code, with a search for lower electronic states, 2 runs (3 to 4 atoms): 36 to 79 s each on 8 vCPUs (AMD EPYC).", "rev-vdW-DF2 single point of a molecule in our DFT code, with a search for lower electronic states, 2 runs (3 to 4 atoms): 23 to 40 s each on 8 vCPUs (AMD EPYC).", "RPBE single point of a molecule in our DFT code, with a search for lower electronic states, 2 runs (3 to 4 atoms): 12 to 25 s each on 8 vCPUs (AMD EPYC).", "HSE06-D3(BJ) single point of a molecule in our DFT code, with a search for lower electronic states (4 atoms): 23 s on 8 vCPUs (AMD EPYC).", "ωB97M-V single point of a molecule in our DFT code, with a search for lower electronic states (4 atoms): 68 s on 8 vCPUs (AMD EPYC).", "r²SCAN+rVV10 single point of a molecule in our DFT code, with a search for lower electronic states, 2 runs (11 atoms): 95 to 98 s each on 16 vCPUs (AMD EPYC).", "rev-vdW-DF2 single point of a molecule in our DFT code, with a search for lower electronic states (11 atoms): 69 s on 16 vCPUs (AMD EPYC).", "RPBE single point of a molecule in our DFT code, with a search for lower electronic states (11 atoms): 30 s on 16 vCPUs (AMD EPYC).", "HSE06-D3(BJ) single point of a molecule in our DFT code, with a search for lower electronic states, 2 runs (3 to 11 atoms): 17 to 24 s each on one H200.", "ωB97M-V single point of a molecule in our DFT code, with a search for lower electronic states, 2 runs (3 to 11 atoms): 27 to 31 s each on one H200.", "r²SCAN+rVV10 single point of the bulk crystal in our DFT code, with a search for lower electronic states (3 atoms): 8 s on 16 vCPUs (AMD EPYC).", "rev-vdW-DF2 single point of the bulk crystal in our DFT code, with a search for lower electronic states (3 atoms): 6 s on 16 vCPUs (AMD EPYC).", "RPBE single point of the bulk crystal in our DFT code, with a search for lower electronic states (3 atoms): 6 s on 16 vCPUs (AMD EPYC).", "HSE06-D3(BJ) single point of the bulk crystal in our DFT code, with a search for lower electronic states (3 atoms): 100 s on 16 vCPUs (AMD EPYC).", "ωB97M-V single point of the bulk crystal in our DFT code, with a search for lower electronic states (3 atoms): 30 s on one H200."]}